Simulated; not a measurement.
{"formula": "Hf4CoNi", "space_group": "I422", "property": "Bader charges", "method": {"name": "r²SCAN, with Bader's analysis of the density", "program": "our DFT code", "known_error": "In our tests on over 100 crystals, our DFT code's and VASP's mean charges of an element differed by 0.01 e in the median, and by about 0.3 e at most, in perchlorates, where our DFT code's match a calculation with all the electrons."}, "notes": ["A Bader charge is not an oxidation state: in a salt it's usually smaller, and in an alloy it also counts how the atoms share the space.", "Our own script averages the atoms' charges, and gives any maximum of the density on a bond between two like atoms of a non-metal or metalloid to those atoms.", "Electrons between the atoms, as in an electride, count as an atom's unless the density has a maximum there.", "The values leave out spin–orbit coupling.", "The remaining notes are on the crystal's structure and ground state.", "r²SCAN puts the magnetic metals Cr, Fe and Co too low in energy beside many of their compounds, so one that has been made can seem unstable, most of all where that element is among its competing phases.", "r²SCAN can give a metal moments that are too large, or that the real one lacks, and can choose the wrong order."], "caution": "The crystal's structure or ground state is in some doubt; see the notes after the results.", "values": {"mean_charges_e": {"Hf": 0.88, "Co": -1.76, "Ni": -1.76}, "mean_basin_volumes_Å3": {"Hf": 17.6, "Co": 18.7, "Ni": 18.4}}, "structure": {"cell": {"a": 6.288, "c": 5.429}, "sites": [["Hf", "8j", 0.1717, 0.6717, 0.25], ["Co", "2a", 0, 0, 0], ["Ni", "2b", 0, 0, 0.5]], "relaxed_in": "r²SCAN", "starting_structure": "a calculated one from the Alexandria database"}, "ground_state": {"method": "r²SCAN", "program": "our DFT code", "energy_above_hull_meV_per_atom": 47, "magnetic_order": "ferromagnetic", "kind_of_order_is_decided_in_this_method": false}, "notes_on_the_results": {"notes": ["The remaining notes are on the crystal's structure and ground state.", "The magnetic order is undecided, since the lowest states are too close to rank with confidence."]}, "run_times": {"this_property": ["Our DFT code, r²SCAN single point with Bader charges (6 atoms, 768 k-points, spin-polarised): 4.7 min on 4 vCPUs (AMD EPYC)."]}}